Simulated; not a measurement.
{"formula": "Sc4RhInGa2", "space_group": "R-3m", "property": "Bader charges", "method": {"name": "r²SCAN, with Bader's analysis of the density", "program": "our DFT code", "known_error": "In our tests on over 100 crystals, our DFT code's and VASP's mean charges of an element differed by 0.01 e in the median, and by about 0.3 e at most, in perchlorates, where our DFT code's match a calculation with all the electrons."}, "notes": ["Sites are numbered by element in the order of the structure's list, and are given only where an element's atoms differ by 0.05 e or more.", "A Bader charge is not an oxidation state: in a salt it's usually smaller, and in an alloy it also counts how the atoms share the space.", "Our own script averages the atoms' charges, and gives any maximum of the density on a bond between two like atoms of a non-metal or metalloid to those atoms.", "Electrons between the atoms, as in an electride, count as an atom's unless the density has a maximum there."], "structure": {"cell": {"a": 4.773, "c": 23.236}, "sites": [["Sc", "6c", 0, 0, 0.1169], ["Sc", "6c", 0, 0, 0.3699], ["Rh", "3a", 0, 0, 0], ["In", "3b", 0, 0, 0.5], ["Ga", "6c", 0, 0, 0.2487]], "relaxed_in": "r²SCAN", "starting_structure": "a calculated one from the Alexandria database"}, "values": {"mean_charges_e": {"Sc": 1.46, "Rh": -2.06, "In": -1.23, "Ga": -1.27}, "charges_of_unlike_sites_e": {"Sc1": 1.41, "Sc2": 1.5}, "mean_basin_volumes_Å3": {"Sc": 11.8, "Rh": 27.8, "In": 28.5, "Ga": 24.6}}, "ground_state": {"method": "r²SCAN", "program": "our DFT code", "energy_above_hull_meV_per_atom": 74, "magnetic_order": "none"}, "run_times": {"this_property": ["Our DFT code, r²SCAN single point with Bader charges (8 atoms, 784 k-points): 19 s on 4 vCPUs (AMD EPYC)."]}}